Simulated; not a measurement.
{"formula": "CaYCuSeS2", "space_group": "Cmcm", "property": "infrared spectrum", "method": {"name": "r²SCAN, from the harmonic vibrations at Γ and the Born charges", "program": "dft", "known_error": "In our tests of r²SCAN on 200 measured infrared and Raman lines of 41 crystals, half of the frequencies were within 1.6% and nine in ten within 7%, soft ones worst, but no intensity was compared with a measurement."}, "notes": ["By symmetry, the optical modes are 5Ag + 4B1g + B2g + 5B3g, seen in Raman spectra alone; 6B1u + 6B2u + 4B3u, seen in infrared spectra alone; and 2Au, seen in neither.", "Only a few kinds of bond are examined in naming a mode's motion, so it may also stretch others.", "The lines are at their harmonic, transverse frequencies. Stability away from Γ wasn't calculated. Intensities are areas, averaged over directions and for a mole of the formula as it's written. A relative one has the largest as 100, and is null where symmetry forbids the line. Brackets give the direction of the field that is absorbed. Only the main shares of the kinetic energy are given.", "The remaining notes are on the crystal's structure and ground state.", "r²SCAN puts Cu's and Ag's filled d levels too high, so such a compound's gap is typically 0.6 to 1.1 eV too narrow, and can close."], "structure": {"cell": {"a": 3.881, "b": 12.866, "c": 10.539}, "sites": [["Ca", "4c", 0, 0.2316, 0.25], ["Y", "4a", 0, 0, 0], ["Cu", "4c", 0, 0.5242, 0.25], ["Se", "4c", 0, 0.9058, 0.25], ["S", "8f", 0, 0.3651, 0.5788]], "relaxed_in": "r²SCAN", "starting_structure": "a calculated one from the Open Quantum Materials Database"}, "values": {"infrared_active_lines": 16, "strongest_line_cm-1": 213, "its_intensity_km_per_mol": 785, "total_intensity_km_per_mol": 2285, "highest_polar_longitudinal_frequency_cm-1": 322, "lines": [{"frequency_cm-1": 63, "symmetry": "B1u (∥ c)", "relative_intensity": 2, "raman_active": false, "kinetic_energy": "Y 44%, Ca 31%, S 15%"}, {"frequency_cm-1": 67, "symmetry": "B1g", "relative_intensity": null, "raman_active": true, "kinetic_energy": "Cu 54%, Se 35%"}, {"frequency_cm-1": 77, "symmetry": "Ag", "relative_intensity": null, "raman_active": true, "kinetic_energy": "Cu 50%, Se 29%"}, {"frequency_cm-1": 79, "symmetry": "Au", "relative_intensity": null, "raman_active": false, "kinetic_energy": "Y 72%, S 28%"}, {"frequency_cm-1": 89, "symmetry": "B3u (∥ a)", "relative_intensity": 0, "raman_active": false, "kinetic_energy": "Cu 48%, Y 33%"}, {"frequency_cm-1": 90, "symmetry": "B3g", "relative_intensity": null, "raman_active": true, "kinetic_energy": "Cu 49%, S 26%, Ca 25%"}, {"frequency_cm-1": 108, "symmetry": "B1u (∥ c)", "relative_intensity": 6, "raman_active": false, "kinetic_energy": "Cu 56%"}, {"frequency_cm-1": 117, "symmetry": "B2u (∥ b)", "relative_intensity": 3, "raman_active": false, "kinetic_energy": "Cu 51%, Y 31%"}, {"frequency_cm-1": 129, "symmetry": "B3g", "relative_intensity": null, "raman_active": true, "kinetic_energy": "Ca 58%, Cu 32%"}, {"frequency_cm-1": 131, "symmetry": "B1g", "relative_intensity": null, "raman_active": true, "kinetic_energy": "Ca 60%, Cu 29%"}, {"frequency_cm-1": 138, "symmetry": "B3u (∥ a)", "relative_intensity": 0, "raman_active": false, "kinetic_energy": "Ca 60%, Y 19%, Cu 16%"}, {"frequency_cm-1": 148, "symmetry": "B1u (∥ c)", "relative_intensity": 26, "raman_active": false, "kinetic_energy": "Ca 48%, Y 27%, S 15%"}, {"frequency_cm-1": 155, "symmetry": "B3g", "relative_intensity": null, "raman_active": true, "kinetic_energy": "Se 91%"}, {"frequency_cm-1": 159, "symmetry": "B2u (∥ b)", "relative_intensity": 0, "raman_active": false, "kinetic_energy": "Y 74%"}, {"frequency_cm-1": 161, "symmetry": "Ag", "relative_intensity": null, "raman_active": true, "kinetic_energy": "Ca 59%, Cu 26%"}, {"frequency_cm-1": 162, "symmetry": "B1u (∥ c)", "relative_intensity": 26, "raman_active": false, "kinetic_energy": "Y 53%, Se 38%"}, {"frequency_cm-1": 168, "symmetry": "B1g", "relative_intensity": null, "raman_active": true, "kinetic_energy": "Se 61%, Ca 21%, Cu 17%"}, {"frequency_cm-1": 168, "symmetry": "B3u (∥ a)", "relative_intensity": 15, "raman_active": false, "kinetic_energy": "Se 63%, Ca 19%, Cu 17%"}, {"frequency_cm-1": 180, "symmetry": "B2u (∥ b)", "relative_intensity": 42, "raman_active": false, "kinetic_energy": "Ca 78%"}, {"frequency_cm-1": 184, "symmetry": "Ag", "relative_intensity": null, "raman_active": true, "kinetic_energy": "Se 58%, Ca 29%"}, {"frequency_cm-1": 188, "symmetry": "B2u (∥ b)", "relative_intensity": 12, "raman_active": false, "kinetic_energy": "Se 62%, Y 22%"}, {"frequency_cm-1": 203, "symmetry": "Au", "relative_intensity": null, "raman_active": false, "kinetic_energy": "S 72%, Y 28%"}, {"frequency_cm-1": 213, "symmetry": "B2g", "relative_intensity": null, "raman_active": true, "kinetic_energy": "S 100%"}, {"frequency_cm-1": 213, "symmetry": "B3u (∥ a)", "relative_intensity": 100, "raman_active": false, "kinetic_energy": "S 69%, Y 22%"}, {"frequency_cm-1": 223, "symmetry": "B1g", "relative_intensity": null, "raman_active": true, "kinetic_energy": "S 91%"}, {"frequency_cm-1": 227, "symmetry": "B1u (∥ c)", "relative_intensity": 34, "raman_active": false, "kinetic_energy": "S 65%, Y 23%"}, {"frequency_cm-1": 258, "symmetry": "B3g", "relative_intensity": null, "raman_active": true, "kinetic_energy": "S 78%"}, {"frequency_cm-1": 266, "symmetry": "B1u (∥ c)", "relative_intensity": 0, "raman_active": false, "kinetic_energy": "S 70%, Cu 15%", "motion": "stretches Cu–S"}, {"frequency_cm-1": 276, "symmetry": "B2u (∥ b)", "relative_intensity": 16, "raman_active": false, "kinetic_energy": "S 69%, Y 17%", "motion": "stretches Cu–S"}, {"frequency_cm-1": 279, "symmetry": "B3g", "relative_intensity": null, "raman_active": true, "kinetic_energy": "S 88%", "motion": "stretches Cu–S"}, {"frequency_cm-1": 280, "symmetry": "Ag", "relative_intensity": null, "raman_active": true, "kinetic_energy": "S 95%"}, {"frequency_cm-1": 282, "symmetry": "Ag", "relative_intensity": null, "raman_active": true, "kinetic_energy": "S 90%", "motion": "stretches Cu–S"}, {"frequency_cm-1": 295, "symmetry": "B2u (∥ b)", "relative_intensity": 9, "raman_active": false, "kinetic_energy": "S 76%, Y 20%"}]}, "ground_state": {"method": "r²SCAN", "program": "dft", "energy_above_hull_meV_per_atom": 11, "magnetic_order": "none"}, "notes_on_the_results": {"notes": ["The Born charges, as means over directions and each element's atoms, are 2.80 for Ca, 3.72 for Y, 0.30 for Cu, −2.22 for Se and −2.30 for S. A line's dipole needn't follow from the mean Born charges, since their principal values run from 2.19 to 3.37 for Ca, from 2.20 to 4.67 for Y and from −2.74 to −1.60 for S."]}, "run_times": {"this_property": ["r²SCAN DFPT Γ-point phonons, permittivity and Born charges with their ground state (12 atoms, 81 k-points, further k-points of its own for the field's response): 55 s on 16 vCPUs (AMD EPYC)."]}}